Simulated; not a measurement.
{"formula": "NaInP2O7", "space_group": "P2_1/c", "property": "relaxed structure and formation energy", "method": {"name": "r²SCAN", "program": "dft", "known_error": "On oxides and halides in our tests, it missed measured formation enthalpies by 0.07 eV per atom and volumes by 1% on average. Its competing phases and elements may have used any of our builds. Put on one zero, their energies agreed within 0.13 meV per atom in nine of ten, but about one magnetic run in fifty ended in another state."}, "notes": ["A learned potential took the relaxation's first steps, and DFT finished it. No distortion of lower symmetry was looked for, except any that an order of spins or orbitals brings, so the crystal may be unstable against one.", "The hull is built from a list of measured and predicted phases of these elements, in the same method. Most of those were relaxed by a learned potential and then loosely by DFT, which in a few left the potential's cell as it was.", "A label such as P1 counts that element's sites, in the structure's order.", "The formation energy is relative to bcc Na, tetragonal In, black P (measured enthalpies usually start from red P or else from white P, which lies higher) and O₂ molecules.", "Our list of phases has no other structure of this formula, so none was compared.", "The gap in r²SCAN is typically 20 to 30% too narrow, by our tests."], "structure": {"cell": {"a": 7.51, "b": 8.166, "c": 9.863, "beta": 112.19}, "sites": [["Na", "4e", 0.2163, 0.0199, 0.215], ["In", "4e", 0.2458, 0.0037, 0.7498], ["P", "4e", 0.1727, 0.7169, 0.9532], ["P", "4e", 0.4253, 0.2481, 0.0386], ["O", "4e", 0.0405, 0.5881, 0.8573], ["O", "4e", 0.1237, 0.609, 0.3937], ["O", "4e", 0.2, 0.7134, 0.1138], ["O", "4e", 0.3216, 0.2246, 0.8747], ["O", "4e", 0.3233, 0.1284, 0.5954], ["O", "4e", 0.371, 0.6661, 0.9356], ["O", "4e", 0.4686, 0.0885, 0.1259]], "relaxed_in": "r²SCAN", "before_relaxation": {"source": "a measured one from the Crystallography Open Database", "space_group": "P2_1/c", "cell": {"a": 7.5, "b": 8.177, "c": 9.835, "beta": 112.14}, "sites": [["Na", "4e", 0.2175, 0.0194, 0.2131], ["In", "4e", 0.2443, 0.0047, 0.75], ["P", "4e", 0.1731, 0.7165, 0.9539], ["P", "4e", 0.4264, 0.2479, 0.04], ["O", "4e", 0.0401, 0.5902, 0.8552], ["O", "4e", 0.1257, 0.6095, 0.3954], ["O", "4e", 0.1964, 0.7106, 0.1133], ["O", "4e", 0.32, 0.2224, 0.8766], ["O", "4e", 0.3266, 0.1291, 0.5992], ["O", "4e", 0.372, 0.666, 0.9383], ["O", "4e", 0.4719, 0.0896, 0.128]]}}, "values": {"formation_energy_eV_per_atom": -2.357, "energy_above_hull_meV_per_atom": 0, "cohesive_energy_eV_per_atom": 5.1, "band_gap_eV": 4.78, "gap_is_direct": true, "least_direct_gap_eV": 4.78, "density_g_per_cm3": 3.7, "volume_Å3_per_atom": 12.73, "magnetic_order": "none", "dimensions_of_bonding": 3, "is_polar": false, "nearest_neighbours_Å": {"P–O": 1.5, "In–O": 2.09, "Na–O": 2.43}, "neighbours": {"Na": "7 O (6 at 2.43 to 2.68 and 1 at 3.16 Å) [1 more O at 3.32 Å]", "In": "6 O at 2.09 to 2.17 Å [InO₆ octahedron, angles 82 to 95°]", "P1 and P2": "4 O at 1.50 to 1.62 Å", "O1, O3, O4 and O7": "1 P at 1.51 to 1.53 Å, 1 In at 2.12 to 2.17 Å (P–O–In 125 to 147°) and 1 Na at 2.43 to 2.68 Å", "O2": "1 P at 1.53 Å, 1 In at 2.17 Å (P–O–In 123°) and 2 Na at 2.48 and 3.16 Å", "O5": "1 P at 1.50 Å and 1 In at 2.09 Å (P–O–In 157°)", "O6": "2 P at 1.61 and 1.62 Å (137° apart) and 1 Na at 2.55 Å"}, "shortest_distances_of_other_pairs_Å": {"Na–P": 3.15, "Na–In": 3.62}, "lowest_mixture_of_other_formulas": [{"formula": "Na7In4(PO4)(P2O7)4", "space_group": "P-42_1c", "share_of_atoms": 0.675, "formation_energy_eV_per_atom": -2.368, "structure_is_from": "the Materials Project"}, {"formula": "InP3O9", "space_group": "Cc", "share_of_atoms": 0.169, "formation_energy_eV_per_atom": -2.269, "structure_is_from": "the Materials Project"}, {"formula": "InPO4", "space_group": "Cmcm", "share_of_atoms": 0.156, "formation_energy_eV_per_atom": -2.253, "structure_is_from": "the Materials Project"}], "energy_above_that_mixture_meV_per_atom": -24}, "measured": ["Measured at an unlisted temperature: a = 7.500 Å, b = 8.177 Å, c = 9.835 Å and β = 112.14° (Chemistry of Materials, 2004; COD 4000466). The relaxed volume is 0.2% larger. In the measured cell, the relaxed fractional coordinates put every atom within 0.04 Å of its measured place.", "Measured: volume 12.70 Å³/atom (293 K, diffraction)."], "notes_on_the_results": {"notes": ["Through its 7 O, Na shares edges with 1 Na, 1 In and 2 P, and corners with 4 In and 4 P. Through its 6 O, In shares an edge with 1 Na, and corners with 4 Na and 6 P. Through its 4 O, P1 shares edges with 2 Na, and corners with 1 Na, 3 In and 1 P (P–O–P 137°). Through its 4 O, P2 shares corners with 3 Na, 3 In and 1 P (P–O–P 137°).", "The relaxed crystal is itself among the listed phases, one from the Materials Project, and the Materials Project or the COD lists a sample in its space group.", "No moments survive from a start with parallel spins.", "The band gap is direct, at Γ."]}, "run_times": {"relaxation_and_ground_state": ["The learned potential PET-MAD, first guess at the structure, which DFT may not use (44 atoms): 18 s on 4 vCPUs (AMD EPYC).", "r²SCAN single point, 2 runs (44 atoms): 18 s (3×3×3 k-mesh, spin-polarised) and 19 s (72 k-points) on 16 vCPUs (AMD EPYC).", "r²SCAN relaxation (44 atoms, 3×3×3 k-mesh, 6 steps): 17 s on 16 vCPUs (AMD EPYC).", "r²SCAN single point with band energies, 2 runs (44 atoms, 3×3×3 k-mesh): 11 s (bands at 7 k-points) and 37 s (bands at 87 k-points) on 16 vCPUs (AMD EPYC).", "Together these used 28 vCPU-minutes."]}}